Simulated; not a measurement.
{"title": "A matched pair for the selective deposition of Ru: Ru(tmm)(CO)₃, with BuSH as the inhibitor, on nitrided Si and on SiO₂", "precursor": "Ru(tmm)(CO)₃ [tricarbonyl(trimethylenemethane)ruthenium]", "inhibitor": "BuSH [butanethiol]", "series": ["Selective deposition: Ru(tmm)(CO)₃ [tricarbonyl(trimethylenemethane)ruthenium], after BuSH [butanethiol], on two surfaces. The first is each member in turn, and the second is amorphous SiO₂ with 4.1 OH per nm²"], "method": "Plane-wave PAW DFT, on periodic slabs. Learned potentials quenched any glass and proposed the poses and paths, and r²SCAN+rVV10 refined the lowest, so it gives the structures, bond lengths and charges. The other functionals' energies are single points on those structures, with hybrids only where the slab has a gap. A lower pose or path may exist, and only a few sorts of first reaction were searched. On a layer those were up to three sorts at what is left of the surface, and one attack on the inhibitor.", "known_errors": "Such calculations failed our test of whether they predict a measured selectivity. A kinetic rule, which we fixed beforehand, turned their energies into a call of growth on one surface, on the other, or with no selectivity. It was right for 22 of 50 published cases (44%), where always saying “no selectivity” is right for 25. Of the 25 selective cases it got 6 and had 3 backwards, and it called 9 of the other 25 selective. Where all the functionals agreed it was right for 19 of 38. On 24 further cases it got 11, as does that same guess. This tests the slabs, the energies and that rule together, and says nothing of any one energy's accuracy. The simpler comparisons of rates that are given here weren't tested themselves, and neither they nor the methods' agreement should be read as a forecast of whether or where a film grows. Each surface is one small, ideal patch, which is taken to stay as it is. A rate is that of the most reactive site that was found, however scarce, so a face with few such sites can seem as reactive as one with many. Steps, grain boundaries, dirt, later reactions, the precursor's decomposition in the gas and the growth of nuclei are left out, so a ratio of first steps' rates isn't a film's selectivity. This method's transition states missed our check against measurements: r²SCAN+rVV10 put 18 of 19, mostly of small molecules on silicon and metals, lower against the gas than experiments do, and was off by 0.38 eV on average (76% of their mean size, or 3.7 decades in a rate at 250 °C), and rev-vdW-DF2 by 0.30 eV (59%). A second check judged r²SCAN+rVV10's mean errors by pass marks that we fixed beforehand. Its measurements are mostly of small molecules, and its desorptions mostly of weakly bound ones, near 200 K. The 55 free-energy barriers to desorption from metals were 22% off, mostly too high, which passes, but is no better than guessing one value for all (rev-vdW-DF2 was 30% off, mostly too low, and misses). Without Au and Ag r²SCAN+rVV10's error is 32%, which would miss. The 31 on bare oxides and graphite were 18% off, which passes (rev-vdW-DF2 was 29% off, and misses). The 20 prefactors of desorption were 1.5 decades off, mostly too high, which only just passes, but is no better than guessing one value for all. The 16 free-energy barriers to a first reaction on metals were 26% off, mostly too low, which misses (rev-vdW-DF2 was 26% off, mostly too low, and misses). The 14 free-energy barriers to a layer's decomposition on metals were 51% off, mostly too high, which misses, and is no better than guessing one value for all (rev-vdW-DF2 was 50% off, and misses). The worst was four times too high, in a perfect layer that left its fragments no free site, and 3 more layers gave no value. The 10 chances that a precursor reacts at a collision were 4.2 decades off, too high in 8, which misses, and is no better than guessing one value for all (rev-vdW-DF2 was 4.0 decades off, too high in 8, and misses). About half of those references are our estimates from the dose that saturates a face, whereas the calculation is for its best site. The 12 chances that H₂ or CH₄ reacts at a collision with a metal were 1.6 decades off, too high in 12, which passes (rev-vdW-DF2 was 1.0 decades off, too high in 10, and passes). The 43 full layers' densities were 27% off, which misses. On metals the outcome was right for 42 of 43 molecules that react on heating, and 18 of 27 that leave whole, which misses. Another 5 of its slowest cases hadn't ended. No rate was checked for a precursor of Mo, Ru or Hf, on a native oxide, or for any precursor on a layer. The SiO₂ slab isn't in its lowest form. The values here count from the slab as it was prepared, unless they say otherwise.", "definitions": "Energies are electronic ones, in eV, with no zero-point term. A binding energy, a top and a reaction energy count from the surface and the molecule apart, and are negative where they lie lower. A reaction's top is its highest saddle, or what stands in for one, and its products may lie higher still. Its barrier is that top above the whole molecule's bound state, as it's given. No barrier was searched between that state and the gas or a path's start, so the desorption barrier is taken as the binding's size. A reaction's values are those of the site where its path was followed, and its product may lie lower at another. A table of the fastest reaction's rates takes each method's own fastest at each temperature. But on a layer each reaction's way in from the gas was followed too, and gives the top where it's the harder step. A layer's loss counts from the intact layer, with any co-reactant apart. It's that of one of the better-held molecules, so a weaker one may go sooner, and the last ones later. A method that has no value for it is given r²SCAN+rVV10's in the fates. Those and the uptakes are a freshly dosed layer's, before any co-reactant. A star marks what is bound to the surface, and ·H a molecule or ligand that has taken up a hydrogen.", "rates": {"about": "Rates are by transition-state theory, from each named method's energies on r²SCAN+rVV10's structures, with a value for each temperature. The spread is the range of the methods' logarithms. rev-vdW-DF2 and optB88-vdW are close kin, so their agreement shows little. Gases are ideal, with their translation, rigid rotation, symmetry number and spin. Calculated vibrations are r²SCAN+rVV10's harmonic ones, of the whole molecule and of the surface's light atoms that it engages. A small imaginary one counts as real, and any under 50 cm⁻¹ is raised to that. Estimated vibrations come from a rule of ours, which turns a gas's rigid motions into soft vibrations and is fitted to calculated ones, so their prefactors are only typical ones. On 919 calculated states, most of them outside that fit, it misses the free energy's thermal part by 12% on average (about 13-fold in a rate at 280 °C), and by far more with bulky ligands, so it's shifted to match a like calculated state where there is one. For a bulky precursor that is bonded or reacting on an insulator's layer, that shift instead comes from fits of ours to how tightly its structure is held, made on about 4,000 calculated states. With each face left out in turn, they miss those states' thermal part by 5% on average (about threefold in a rate at 250 °C). They're less sure in the most crowded states, and at a top that is no saddle. Every site is taken to cover 0.2 nm², to match the calculated one, to ignore its neighbours and to trap each molecule that strikes it while it's empty. Desorption follows from that by detailed balance. “At once” marks a constant over kT/h, about 10¹³ s⁻¹, where this theory fails and no spread is given. A reaction's rate is how fast an unreacted site is converted for good, if that were its only reaction. A product can fall back until its by-product leaves, or until a further step uses it up, which is assumed to take a second. Only the time that a site spends unreacted is counted, so a rate can exceed that step's. A layer's group that leaves as a molecule counts as lost only once it's in the gas. The rate includes the wait for a molecule, so it can't exceed the collisions, and methods that all reach that limit may still differ on the barrier. Tunnelling, other conformers and a weakly bound molecule's free gliding are left out, so the spread isn't the whole error. These are single steps on an ideal face, and not rates of growth.", "celsius": [150, 250, 350], "pressures_Pa": {"precursor": 10, "inhibitor": 100}}, "surfaces": {"nitrided Si": {"is": "Si(100)-(2×1), with one NH₂ and one H on each dimer, and every NH₂ on the same side of the row", "slab's_band_edges_from_the_vacuum_eV": {"r²SCAN+rVV10": {"highest_filled": -4.52, "lowest_empty": -3.01}, "HSE06-D3(BJ)": {"highest_filled": -4.82, "lowest_empty": -2.86}}}, "SiO₂": {"is": "amorphous SiO₂ with 4.1 OH per nm²", "note": "This is one patch of 1.5 nm² of one glass, whose sites differ from each other and from other patches'. It has strained small rings, and hollows about 5 Å deep.", "its_form_here": "These are the values of another form of the surface, 0.02 eV below the prepared one in r²SCAN+rVV10, to which it relaxed once a molecule was taken off.", "slab's_band_edges_from_the_vacuum_eV": {"r²SCAN+rVV10": {"highest_filled": -7.92, "lowest_empty": -1.73}, "HSE06-D3(BJ)": {"highest_filled": -8.86, "lowest_empty": -1.55}}}}, "precursor_on_the_clean_surfaces": {"nitrided Si": {"cell": "1.18 nm², 88 atoms before the gas, 2×2 k-points and 540 eV", "whole_molecule": {"held_by": "1 hydrogen bond between its O and the face's H", "shortest_distances_Å": {"its O to the face's H": 2.29}, "binding_energy_eV": {"r²SCAN+rVV10": -0.5, "rev-vdW-DF2": -0.47, "optB88-vdW": -0.63, "HSE06-D3(BJ)": -0.58, "ωB97M-V": -0.54, "spread": "0.16 eV (32%)"}, "vibrations": "calculated", "desorption": {"log10_rate_constant_per_second": {"r²SCAN+rVV10": [12.4, "at once", "at once"], "rev-vdW-DF2": [12.8, "at once", "at once"], "optB88-vdW": [10.8, 12.0, 12.8], "HSE06-D3(BJ)": [11.4, 12.5, "at once"], "ωB97M-V": [11.9, 12.9, "at once"], "spread": [2.0, null, null]}}}, "fastest_reaction_by_r²SCAN+rVV10_at_250_C": {"equation": "Ru(tmm)(CO)₃ → Ru(tmm)(CO)₂* + CO", "sort": "loss of its CO to the gas", "lengths_at_its_top_Å": {"Ru–C, parting": 2.61, "Ru–N, forming": 2.78}, "barrier_eV": {"r²SCAN+rVV10": 1.71, "rev-vdW-DF2": 1.68, "optB88-vdW": 1.62, "HSE06-D3(BJ)": 1.78, "ωB97M-V": 1.66, "spread": "0.16 eV (9%)"}, "top_eV": {"r²SCAN+rVV10": 1.21, "rev-vdW-DF2": 1.21, "optB88-vdW": 0.99, "HSE06-D3(BJ)": 1.2, "ωB97M-V": 1.13, "spread": "0.22 eV (18%)"}, "reaction_energy_with_the_by_product_in_the_gas_eV": {"r²SCAN+rVV10": 0.63, "rev-vdW-DF2": 0.65, "optB88-vdW": 0.47, "HSE06-D3(BJ)": 0.51, "ωB97M-V": 0.35, "spread": "0.30 eV (48%)"}, "desorption_barrier_of_the_by_product_eV": {"r²SCAN+rVV10": 0.19, "rev-vdW-DF2": 0.18, "optB88-vdW": 0.24, "HSE06-D3(BJ)": 0.21, "ωB97M-V": 0.2, "spread": "0.06 eV (32%)"}, "vibrations": "calculated", "log10_prefactor_per_second_at_250_C": 13.1}, "other_reactions": [{"equation": "N–H* + Ru(tmm)(CO)₃ → N–Ru(CO)₃(tmm·H)*", "doubts": ["Some of these results are doubtful; see the notes after them."], "r²SCAN+rVV10": {"top_eV": 0.59}, "notes_on_the_results": {"doubts": ["At 250 °C its product mostly falls back.", "Its saddle is very loose, or another motion's."]}}, {"equation": "Si–H* + Ru(tmm)(CO)₃ → Si–Ru(CO)₃(tmm·H)*", "doubts": ["Some of these results are doubtful; see the notes after them."], "r²SCAN+rVV10": {"top_eV": 1.27}, "notes_on_the_results": {"doubts": ["Its top is a constrained structure, and no saddle.", "Its reaction energy is that of a lower form of the product, to which no way was calculated."]}}]}, "SiO₂": {"cell": "1.45 nm², 101 atoms before the gas, 1×1 k-points and 540 eV", "whole_molecule": {"held_by": "1 hydrogen bond between its O and the face's H", "shortest_distances_Å": {"its O to the face's H": 2.04}, "bader_charge_of_the_bound_molecule_e": 0.04, "binding_energy_eV": {"r²SCAN+rVV10": -0.86, "rev-vdW-DF2": -0.73, "optB88-vdW": -1.06, "HSE06-D3(BJ)": -0.93, "ωB97M-V": -0.89, "spread": "0.33 eV (38%)"}, "vibrations": "calculated", "desorption": {"log10_prefactor_per_second_at_250_C": 17.6, "log10_rate_constant_per_second": {"r²SCAN+rVV10": [8.8, 10.5, 11.6], "rev-vdW-DF2": [10.3, 11.7, 12.7], "optB88-vdW": [6.3, 8.5, 9.9], "HSE06-D3(BJ)": [7.9, 9.8, 11.0], "ωB97M-V": [8.4, 10.2, 11.4], "spread": [4.0, 3.2, 2.8]}}}, "fastest_reaction_by_r²SCAN+rVV10_at_250_C": {"equation": "O–H* + Ru(tmm)(CO)₃ → O–Ru(CO)₃(tmm·H)*", "doubts": ["Some of these results are doubtful; see the notes after them."], "sort": "addition of the face's O–H to its tmm ligand and its Ru", "lengths_at_its_top_Å": {"O–H, parting": 1.51, "H–C, forming": 1.3, "Ru–O, forming": 3.41}, "bader_charge_of_the_gas's_atoms_at_its_end_e": 0.73, "barrier_eV": {"r²SCAN+rVV10": 1.03, "rev-vdW-DF2": 0.96, "optB88-vdW": 0.96, "HSE06-D3(BJ)": 1.05, "ωB97M-V": 1.02, "spread": "0.09 eV (9%)"}, "top_eV": {"r²SCAN+rVV10": 0.17, "rev-vdW-DF2": 0.24, "optB88-vdW": -0.1, "HSE06-D3(BJ)": 0.12, "ωB97M-V": 0.13, "spread": "0.34 eV (200%)"}, "vibrations": "calculated", "log10_prefactor_per_second_at_250_C": 12.0, "notes_on_the_results": {"doubts": ["By r²SCAN+rVV10 at 250 °C its product mostly falls back, so its rate rests on the assumed further step, and would be higher if that is quicker.", "Its reaction energy is that of a lower form of the product, to which no way was calculated."]}}, "other_reactions": [{"equation": "Ru(tmm)(CO)₃ → Ru(tmm)(CO)₂* + CO", "doubts": ["Some of these results are doubtful; see the notes after them."], "r²SCAN+rVV10": {"top_eV": 1.03, "reaction_energy_with_the_by_product_in_the_gas_eV": 0.93}, "notes_on_the_results": {"doubts": ["Its saddle is very loose, or another motion's."]}}]}}, "inhibitor_on_the_clean_surfaces": {"nitrided Si": {"cell": "1.18 nm², 88 atoms before the gas, 2×2 k-points and 510 eV", "whole_molecule": {"held_by": "no bond or hydrogen bond, going by distances", "shortest_distances_Å": {"its S to the face's H": 2.74}, "binding_energy_eV": {"r²SCAN+rVV10": -0.54, "rev-vdW-DF2": -0.53, "optB88-vdW": -0.66, "HSE06-D3(BJ)": -0.61, "ωB97M-V": -0.58, "spread": "0.13 eV (24%)"}, "vibrations": "calculated", "desorption": {"log10_prefactor_per_second_at_250_C": 16.5, "log10_rate_constant_per_second": {"r²SCAN+rVV10": [11.4, 12.4, 13.1], "rev-vdW-DF2": [11.5, 12.5, "at once"], "optB88-vdW": [10.0, 11.2, 12.1], "HSE06-D3(BJ)": [10.5, 11.7, 12.4], "ωB97M-V": [10.9, 12.0, 12.7], "spread": [1.5, 1.3, null]}}}, "fastest_reaction_by_r²SCAN+rVV10_at_250_C": {"equation": "NH₂* + BuSH → SBu* + NH₃", "sort": "condensation of its S–H with the face's N–H group", "lengths_at_its_top_Å": {"S–H, parting": 2.26, "H–N, forming": 1.03, "Si–S, forming": 2.83}, "barrier_eV": {"r²SCAN+rVV10": 0.51, "rev-vdW-DF2": 0.43, "optB88-vdW": 0.51, "HSE06-D3(BJ)": 0.47, "ωB97M-V": 0.6, "spread": "0.17 eV (33%)"}, "top_eV": {"r²SCAN+rVV10": -0.03, "rev-vdW-DF2": -0.1, "optB88-vdW": -0.15, "HSE06-D3(BJ)": -0.15, "ωB97M-V": 0.03, "spread": "0.18 eV"}, "the_same_with_the_product_settled_to_a_lower_form_which_the_rates_do_not_use_eV": {"r²SCAN+rVV10": -0.64, "rev-vdW-DF2": -0.65, "optB88-vdW": -0.74, "HSE06-D3(BJ)": -0.78, "ωB97M-V": -0.69, "spread": "0.14 eV (22%)"}, "desorption_barrier_of_the_by_product_eV": {"r²SCAN+rVV10": 0.32, "rev-vdW-DF2": 0.3, "optB88-vdW": 0.33, "HSE06-D3(BJ)": 0.33, "ωB97M-V": 0.36, "spread": "0.06 eV (19%)"}, "vibrations": "calculated", "log10_prefactor_per_second_at_250_C": 10.2}, "log10_rate_of_the_fastest_reaction_per_site_per_second": {"r²SCAN+rVV10": [-2.5, -2.3, -2.1], "rev-vdW-DF2": [-1.8, -1.7, -1.6], "optB88-vdW": [-1.1, -1.1, -1.1], "HSE06-D3(BJ)": [-1.1, -1.2, -1.2], "ωB97M-V": [-3.2, -2.8, -2.6], "spread": [2.1, 1.7, 1.5]}, "other_reactions": [{"equation": "BuSH → SBu* + H*, by S–H scission, opening one of the face's Si–Si bonds", "r²SCAN+rVV10": {"top_eV": 1.03}}]}, "SiO₂": {"cell": "1.45 nm², 101 atoms before the gas, 1×1 k-points and 540 eV", "whole_molecule": {"held_by": "2 hydrogen bonds between its S and the face's H", "shortest_distances_Å": {"its S to the face's H": 2.17}, "bader_charge_of_the_bound_molecule_e": 0.09, "binding_energy_eV": {"r²SCAN+rVV10": -0.94, "rev-vdW-DF2": -0.9, "optB88-vdW": -1.14, "HSE06-D3(BJ)": -1.03, "ωB97M-V": -0.94, "spread": "0.24 eV (26%)"}, "vibrations": "calculated", "desorption": {"log10_prefactor_per_second_at_250_C": 17.4, "log10_rate_constant_per_second": {"r²SCAN+rVV10": [7.6, 9.5, 10.8], "rev-vdW-DF2": [8.1, 9.9, 11.1], "optB88-vdW": [5.2, 7.5, 9.1], "HSE06-D3(BJ)": [6.5, 8.6, 10.0], "ωB97M-V": [7.6, 9.5, 10.8], "spread": [2.9, 2.4, 2.0]}}}, "fastest_reaction_by_r²SCAN+rVV10_at_250_C": {"equation": "OH* + BuSH → SBu* + H₂O", "sort": "condensation of its S–H with the face's O–H group", "lengths_at_its_top_Å": {"S–H, parting": 1.68, "Si–O, parting": 1.74, "H–O, forming": 1.16, "Si–S, forming": 2.47}, "barrier_eV": {"r²SCAN+rVV10": 1.61, "rev-vdW-DF2": 1.58, "optB88-vdW": 1.62, "HSE06-D3(BJ)": 1.64, "ωB97M-V": 1.73, "spread": "0.15 eV (9%)"}, "top_eV": {"r²SCAN+rVV10": 0.67, "rev-vdW-DF2": 0.68, "optB88-vdW": 0.47, "HSE06-D3(BJ)": 0.61, "ωB97M-V": 0.79, "spread": "0.32 eV (48%)"}, "desorption_barrier_of_the_by_product_eV": {"r²SCAN+rVV10": 0.2, "rev-vdW-DF2": 0.06, "optB88-vdW": 0.13, "HSE06-D3(BJ)": 0.06, "ωB97M-V": 0.17, "spread": "0.14 eV (70%)"}, "vibrations": "calculated", "log10_prefactor_per_second_at_250_C": 11.9}, "log10_rate_of_the_fastest_reaction_per_site_per_second": {"r²SCAN+rVV10": [-8.5, -7.0, -5.9], "rev-vdW-DF2": [-8.6, -7.1, -6.0], "optB88-vdW": [-6.6, -5.1, -4.3], "HSE06-D3(BJ)": [-7.8, -6.4, -5.4], "ωB97M-V": [-10.0, -8.1, -6.9], "spread": [3.4, 3.0, 2.6]}, "other_reactions": [{"equation": "BuSH → SBu* + H*, by S–H scission, opening one of the face's Si–O bonds", "r²SCAN+rVV10": {"top_eV": 0.65}, "notes_on_the_results": {"doubts": ["At 250 °C its product mostly falls back.", "A path with a saddle 0.12 eV lower was passed over, for its poorer product or its other stages."]}}]}}, "inhibitor_layers": {"nitrided Si": {"form": "a layer of C₄H₉S from BuSH, held by S–Si bonds, in place of some of the face's NH₂ (BuSH + NH₂* → C₄H₉S* + NH₃)", "molecules_in_the_cell": 4, "molecules_per_nm2": 3.4, "height_Å": 4.2, "bonds_to_the_face": {"S–Si": {"for_each_molecule": 1.0, "mean_Å": 2.14}}, "share_of_the_face_hidden_from_above": 0.92, "widest_opening_from_above_Å": 0.7, "widest_opening_with_one_missing_Å": 3.3, "energy_of_adding_the_first_eV": {"r²SCAN+rVV10": -0.64, "rev-vdW-DF2": -0.66, "optB88-vdW": -0.74, "HSE06-D3(BJ)": -0.77, "ωB97M-V": -0.68, "spread": "0.13 eV (20%)"}, "loss_by_heat": {"equation": "C₄H₉S* → C₄H₈ + SH*", "top_eV": {"r²SCAN+rVV10": 2.61, "rev-vdW-DF2": 2.39, "optB88-vdW": 2.39, "HSE06-D3(BJ)": 2.76, "spread": "0.37 eV (14%)"}, "reaction_energy_with_the_by_product_in_the_gas_eV": {"r²SCAN+rVV10": 1.31, "rev-vdW-DF2": 1.19, "optB88-vdW": 1.34, "HSE06-D3(BJ)": 1.38, "spread": "0.19 eV (15%)"}, "vibrations": "calculated", "log10_rate_per_molecule_per_second": {"r²SCAN+rVV10": [-14.4, -8.9, -5.1], "rev-vdW-DF2": [-11.8, -6.7, -3.3], "optB88-vdW": [-11.7, -6.7, -3.2], "HSE06-D3(BJ)": [-16.2, -10.3, -6.3], "spread": [4.5, 3.6, 3.1]}}, "notes_on_the_results": {"doubts": ["By r²SCAN+rVV10 this form wouldn't be taken up in 100 s at 100 Pa and then stay for a second, between 100 and 300 °C, so the layer may not form."]}}, "SiO₂": {"form": "a layer of C₄H₉S from BuSH, held by S–Si bonds, in place of some of the face's OH (BuSH + OH* → C₄H₉S* + H₂O)", "molecules_in_the_cell": 5, "molecules_per_nm2": 3.4, "height_Å": 3.5, "bonds_to_the_face": {"S–Si": {"for_each_molecule": 1.0, "mean_Å": 2.11}}, "share_of_the_face_hidden_from_above": 0.94, "widest_opening_from_above_Å": 1.6, "widest_opening_with_one_missing_Å": 2.4, "face's_protons_left_in_the_cell": {"O–H": 1}, "energy_of_adding_the_first_eV": {"r²SCAN+rVV10": 0.24, "rev-vdW-DF2": 0.19, "optB88-vdW": 0.06, "HSE06-D3(BJ)": 0.06, "ωB97M-V": 0.2, "spread": "0.18 eV (75%)"}, "notes_on_the_results": {"doubts": ["By r²SCAN+rVV10 this form wouldn't be taken up in 100 s at 100 Pa and then stay for a second, between 100 and 300 °C, so the layer may not form.", "At 200 °C, with the inhibitor at 100 Pa and what it gives off at 0.1 Pa, this layer's free energy is about 1.7 eV a cell above that of the clean face, by r²SCAN+rVV10 and a lone molecule's thermal terms. So it would fill only with more of the inhibitor, or less of that gas."]}}}, "precursor_on_a_full_layer": {"nitrided Si": {"note": "These take the layer as given, though r²SCAN+rVV10 doesn't show it to stay at 150 or 250 or 350 °C.", "cell": "1.18 nm², with 132 atoms in the slab and its layer, 2×2 k-points and a cutoff of 540 eV", "not_searched": ["The clean face's reaction N–H* + Ru(tmm)(CO)₃ → N–Ru(CO)₃(tmm·H)* wasn't searched here."], "whole_molecule": {"held_by": "no bond or hydrogen bond, going by distances", "shortest_distances_Å": {"its C to an inhibitor's H": 2.74}, "height_of_its_Ru_above_the_undisturbed_layer's_highest_heavy_atom_Å": 2.7, "binding_energy_eV": {"r²SCAN+rVV10": -0.47, "rev-vdW-DF2": -0.41, "optB88-vdW": -0.61, "HSE06-D3(BJ)": -0.48, "spread": "0.20 eV (43%)"}, "vibrations": "estimated", "desorption": {"log10_rate_constant_per_second": {"r²SCAN+rVV10": ["at once", "at once", "at once"], "rev-vdW-DF2": ["at once", "at once", "at once"], "optB88-vdW": [11.6, 12.7, "at once"], "HSE06-D3(BJ)": ["at once", "at once", "at once"]}}}, "fastest_reaction_by_r²SCAN+rVV10_at_250_C": {"equation": "[C₄H₉S]* + Ru(tmm)(CO)₃ → [C₄H₉S]Ru(tmm)(CO)₂* + CO, where the inhibitor's group is in square brackets", "doubts": ["Its by-product was started where a simple model of dispersion holds it well, so it may bind more strongly elsewhere on the surface.", "Some of these results are doubtful; see the notes after them."], "sort": "an attack at a lone pair of the inhibitor's S", "lengths_at_its_top_Å": {"Ru–C, parting": 2.77, "Ru–S, forming": 2.49}, "barrier_eV": {"r²SCAN+rVV10": 2.17, "rev-vdW-DF2": 2.14, "optB88-vdW": 1.95, "HSE06-D3(BJ)": 2.19, "spread": "0.24 eV (11%)"}, "top_eV": {"r²SCAN+rVV10": 1.7, "rev-vdW-DF2": 1.73, "optB88-vdW": 1.33, "HSE06-D3(BJ)": 1.71, "spread": "0.40 eV (24%)"}, "reaction_energy_with_the_by_product_in_the_gas_eV": {"r²SCAN+rVV10": 0.88, "rev-vdW-DF2": 0.9, "optB88-vdW": 0.6, "HSE06-D3(BJ)": 0.77, "spread": "0.30 eV (34%)"}, "desorption_barrier_of_the_by_product_eV": {"r²SCAN+rVV10": 0.12, "rev-vdW-DF2": 0.11, "optB88-vdW": 0.18, "HSE06-D3(BJ)": 0.13, "spread": "0.07 eV (58%)"}, "vibrations": "estimated", "log10_prefactor_per_second_at_250_C": 12.9, "notes_on_the_results": {"doubts": ["Its saddle wasn't followed down to the reactants and the products."]}}, "log10_rate_of_the_fastest_reaction_per_site_per_second": {"rev-vdW-DF2": [-21.8, -18.0, -15.2], "optB88-vdW": [-17.3, -14.1, -12.0], "HSE06-D3(BJ)": [-18.9, -15.0]}, "other_reactions": [{"equation": "Ru(tmm)(CO)₃ → Ru(tmm)(CO)₂* + CO", "doubts": ["Its way in between the inhibitors wasn't followed all the way from the gas, and may have a higher point."], "r²SCAN+rVV10": {"top_eV": 2.0, "reaction_energy_with_the_by_product_in_the_gas_eV": 1.26}}, {"equation": "Si–H* + Ru(tmm)(CO)₃ → Si–Ru(CO)₃(tmm·H)*", "doubts": ["Some of these results are doubtful; see the notes after them."], "r²SCAN+rVV10": {"top_eV": 1.4}, "notes_on_the_results": {"doubts": ["At 250 °C its product mostly falls back.", "Its saddle wasn't followed down to the reactants and the products."]}}]}, "SiO₂": "It wasn't calculated, since this layer isn't shown to stay at any of these temperatures, by any of the methods."}, "precursor_on_a_layer_with_one_molecule_missing": {"nitrided Si": {"note": "These take the layer as given, though r²SCAN+rVV10 doesn't show it to stay at 150 or 250 or 350 °C.", "cell": "1.18 nm², with 121 atoms in the slab and its layer, 2×2 k-points and a cutoff of 540 eV", "not_searched": ["The clean face's reaction N–H* + Ru(tmm)(CO)₃ → N–Ru(CO)₃(tmm·H)* wasn't searched here."], "whole_molecule": {"held_by": "no bond or hydrogen bond, going by distances", "shortest_distances_Å": {"its H to an inhibitor's S": 2.74}, "height_of_its_Ru_above_the_undisturbed_layer's_highest_heavy_atom_Å": 0.7, "binding_energy_eV": {"r²SCAN+rVV10": -0.6, "rev-vdW-DF2": -0.55, "optB88-vdW": -0.82, "HSE06-D3(BJ)": -0.6, "spread": "0.27 eV (45%)"}, "vibrations": "estimated", "desorption": {"log10_prefactor_per_second_at_250_C": 17.6, "log10_rate_constant_per_second": {"r²SCAN+rVV10": [11.7, 12.8, "at once"], "rev-vdW-DF2": [12.4, "at once", "at once"], "optB88-vdW": [9.1, 10.8, 11.8], "HSE06-D3(BJ)": [11.8, 12.9, "at once"], "spread": [3.3, null, null]}}}, "log10_rate_of_the_fastest_reaction_per_site_per_second": {"rev-vdW-DF2": [-16.0, -14.2], "optB88-vdW": [-12.7, -10.7, -9.1], "HSE06-D3(BJ)": [-14.7, -13.1]}, "other_reactions": [{"equation": "Ru(tmm)(CO)₃ → Ru(tmm)(CO)₂* + CO", "doubts": ["Its by-product was started where a simple model of dispersion holds it well, so it may bind more strongly elsewhere on the surface.", "Some of these results are doubtful; see the notes after them."], "r²SCAN+rVV10": {"top_eV": 1.33, "reaction_energy_with_the_by_product_in_the_gas_eV": 1.12}, "notes_on_the_results": {"doubts": ["Its saddle wasn't followed down to the reactants and the products."]}}, {"equation": "Si–H* + Ru(tmm)(CO)₃ → Si–Ru(CO)₃(tmm·H)*", "doubts": ["Some of these results are doubtful; see the notes after them."], "r²SCAN+rVV10": {"top_eV": 1.17}, "notes_on_the_results": {"doubts": ["At 250 °C its product mostly falls back.", "The single point of the reaction's top lies 0.07 eV below the run that made its structure, so the two are probably in different electronic states."]}}]}, "SiO₂": "It wasn't calculated, since this layer isn't shown to stay at any of these temperatures, by any of the methods."}, "comparison": {"about": "These are calculated steps on ideal slabs, and no forecast of whether or where a film grows, even where the methods agree. A rule that we built on such steps called 22 of 50 published cases of selective deposition rightly (44%), where always saying “no selectivity” gets 25. What follows comes from the same states as the rates above. The precursor's uptake is how often an empty site gains it for at least a second. Where the bound molecule stays that long, every collision is assumed to count, less any that a calculated saddle before that state turns back. Otherwise it's the collisions times the chance of its likeliest reaction that leaves its central atom there. It has a range where a product can fall back or carry that atom off, or where the whole molecule, if it ignored its neighbours, would fill most sites but leaves within a second, as the further step that uses that state up takes a second or no time. Where r²SCAN+rVV10 has a by-product leave within that second, its calculated exit is the further step, and gives no range. By our own criterion the inhibitor stays where a lone molecule takes the layer's form within 100 s at 100 Pa, and then can't return to the gas within a second. A form that loses an H to a metal, or an acidic one to a bare metallic nitride's N or a metal's adsorbed O (whose hop to the metal is assumed), stays instead unless it's over 0.2 eV uphill in free energy, with that H adsorbed or gone as H₂ at 0.1 Pa, and always where we lack the H's energy. The layer is then taken to be complete, unless heat removes one of its molecules, or takes one over the top of a scission on a metal (other than a β hydrogen's), within a second, which may only thin it, and the precursor then has no rate. Nor has it where a form that wouldn't last crosses such a top, or loses one of two fragments other than H, sooner than it returns to the gas. Otherwise, where no form stays the surface is taken to be clean, though a few molecules may still break there, and where only another form does, whose layer wasn't calculated, the precursor has no rate. A layer is full by our own cut-off on what a further molecule gains, and a missing molecule's site is as it was before the inhibitor came. Further bonds, cross-links and reactions of a molecule's leftover ligands are left out, and only a few sorts of loss were searched. A form that has given off a by-product is assumed not to return, though on a hydroxylated oxide it might, by taking a neighbouring OH's proton.", "the_inhibitor's_fate": {"nitrided Si": {"r²SCAN+rVV10": ["reacts too slowly to stay", "reacts too slowly to stay", "reacts too slowly to stay"], "rev-vdW-DF2": ["stays", "stays", "stays"], "optB88-vdW": ["stays", "stays", "stays"], "HSE06-D3(BJ)": ["stays", "stays", "stays"], "ωB97M-V": ["reacts too slowly to stay", "reacts too slowly to stay", "reacts too slowly to stay"]}, "SiO₂": {"r²SCAN+rVV10": ["reacts too slowly to stay", "reacts too slowly to stay", "reacts too slowly to stay"], "rev-vdW-DF2": ["reacts too slowly to stay", "reacts too slowly to stay", "reacts too slowly to stay"], "optB88-vdW": ["reacts too slowly to stay", "reacts too slowly to stay", "reacts too slowly to stay"], "HSE06-D3(BJ)": ["reacts too slowly to stay", "reacts too slowly to stay", "reacts too slowly to stay"], "ωB97M-V": ["reacts too slowly to stay", "reacts too slowly to stay", "reacts too slowly to stay"]}}, "log10_of_the_precursor's_uptake_on_nitrided Si_over_that_on_SiO₂": {"without the inhibitor": {"r²SCAN+rVV10": ["-11.1 to -5.5", "-8.5 to -3.7", "-7.4 to -1.0"], "rev-vdW-DF2": ["-10.9 to -4.9", "-8.5 to -2.2", "-6.9 to 0.3"], "optB88-vdW": ["-12.3 to -6.3", "-9.6 to -3.4", "-7.8 to -0.7"], "HSE06-D3(BJ)": ["-11.4 to -6.3", "-9.5 to -3.5", "-7.7 to -0.8"], "ωB97M-V": ["-10.7 to -8.0", "-8.4 to -6.1", "-7.1 to -3.2"], "spread": [3.1, 3.9]}}, "at_250_C": {"the inhibitor": "By r²SCAN+rVV10, on nitrided Si the inhibitor reacts too slowly to stay, and on SiO₂ it reacts too slowly to stay. On nitrided Si the inhibitor would react in about 10^2.3 s, so a longer dose or a slightly lower barrier would leave some of it. By rev-vdW-DF2, optB88-vdW and HSE06-D3(BJ), on nitrided Si it stays.", "without the inhibitor": "By r²SCAN+rVV10, on nitrided Si the precursor is taken up by reacting (Ru(tmm)(CO)₃ → Ru(tmm)(CO)₂* + CO), at under 10^-10 s⁻¹, or at about 10^-7 s⁻¹ if the product of another path (N–H* + Ru(tmm)(CO)₃ → N–Ru(CO)₃(tmm·H)*), which can fall back, is used up at once. On SiO₂ the precursor is taken up by reacting (O–H* + Ru(tmm)(CO)₃ → O–Ru(CO)₃(tmm·H)*), at about 10^-4 s⁻¹. Its calculated uptake is at least tenfold faster on SiO₂ by all 5 methods."}}, "run_times": {"about": "Measured hours of all the calculations that this pair draws on, most of which other records share. A card is a GPU.", "programs": ["dft", "dft", "PET-MAD-S 1.6.0", "dft-python", "simple-dftd3 1.7"], "r²SCAN+rVV10": {"core_hours": 841.7}, "rev-vdW-DF2": {"core_hours": 37.13}, "optB88-vdW": {"core_hours": 43.89}, "HSE06-D3(BJ)": {"core_hours": 160.06, "card_hours": 0.14}, "ωB97M-V": {"core_hours": 445.21, "card_hours": 0.27}, "searches, and other runs": {"core_hours": 494.35, "card_hours": 0.37}}}